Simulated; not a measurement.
{"formula": "Ca(OH)2", "space_group": "P-3m1", "property": "the optical frequencies, with the atoms that move in each", "method": {"name": "lattice dynamics at Γ, starting from the crystal as relaxed in PBE0", "program": "our DFT code", "run_in": "PBE0", "as_run": ["Our DFT code calculated the vibrations at Γ by perturbation theory in PBE0, for the relaxed crystal."], "in_general": "The harmonic frequencies at the zone centre of the primitive cell are calculated in the ground state's own method and magnetic order, for a metal or an insulator. They leave out the longitudinal shift, anharmonicity and the rest of the zone, so they can't show that a crystal is stable. Against 15 or more crystals' measurements, r²SCAN's and HSE06's highest frequency was typically 2 or 3% off, more if soft. Our DFT code gives the force constants, or VASP the forces on displaced atoms, from which our own scripts take them. The scripts impose the crystal's symmetry and the acoustic sum rule, and find the modes."}, "notes": ["Our DFT code calculated the vibrations at Γ by perturbation theory in PBE0, for the relaxed crystal."], "values": {"lowest_optical_vibration_at_Γ_in_cm⁻¹": 247, "highest_vibration_at_Γ_without_the_longitudinal_shift_in_cm⁻¹": 3874}, "structure": {"cell": {"a": 3.597, "c": 4.977}, "sites": [["Ca", "1a", 0, 0, 0], ["O", "2d", "1/3", "2/3", 0.2289], ["H", "2d", "1/3", "2/3", 0.4215]], "relaxed_in": "PBE0", "starting_structure": "a measured one from the Crystallography Open Database"}, "notes_on_the_results": {"notes": ["Optical vibrations at Γ in cm⁻¹, each with the element that has the largest share of its kinetic energy: 247 (×2, 99% O), 281 (×2, 56% O), 353 (51% O), 359 (94% O), 379 (×2, 97% H), 679 (×2, 99% H), 3856 (94% H), 3874 (94% H). In a polar crystal these are the transverse frequencies.", "Each element's frequency in cm⁻¹, if one of its atoms moved in every primitive cell, all in step, with the other atoms held, as a root mean square over sites and directions: Ca 210, O 598 and H 2211. That leaves out the forces between an atom and its own copies, the nearest 3.6 Å away, so an atom that moved alone could be far faster. The root mean square of all the frequencies at Γ, with the three acoustic ones as zero, is 1452 cm⁻¹."]}, "run_times": {"this_calculation": ["Our DFT code, PBE0 DFPT Γ-point phonons with their ground state (5 atoms, 240 k-points): 81 s on 16 vCPUs (Intel Xeon)."]}}